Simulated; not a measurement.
{"formula": "BaZrO3", "space_group": "R-3", "property": "relaxed structure and formation energy", "method": {"name": "r²SCAN", "program": "dft", "known_error": "On oxides and halides in our tests, it missed measured formation enthalpies by 0.07 eV per atom and volumes by 1% on average. Its competing phases and elements may have used any of our builds. Put on one zero, their energies agreed within 0.13 meV per atom in nine of ten, but about one magnetic run in fifty ended in another state."}, "notes": ["A learned potential took the relaxation's first steps, and DFT finished it. No distortion of lower symmetry was looked for, except any that an order of spins or orbitals brings, so the crystal may be unstable against one.", "The hull is built from a list of measured and predicted phases of these elements, in the same method. Most of those were relaxed by a learned potential and then loosely by DFT, which in a few left the potential's cell as it was.", "In our tests the cohesive energies of 22 transition metals missed by 0.4 eV per atom on average, and a compound carries its elements' errors in proportion.", "The formation energy is relative to bcc Ba, ω-Zr (lower in r²SCAN than its usual form) and O₂ molecules.", "The gap in r²SCAN is typically 20 to 30% too narrow, by our tests."], "structure": {"cell": {"a": 5.767, "c": 17.067}, "sites": [["Ba", "6c", 0, 0, 0.1295], ["Zr", "6c", 0, 0, 0.3429], ["O", "18f", 0.0115, 0.4225, 0.929]], "relaxed_in": "r²SCAN", "before_relaxation": {"source": "a calculated one from the Open Quantum Materials Database", "space_group": "R-3", "cell": {"a": 5.801, "c": 16.961}, "sites": [["Ba", "6c", 0, 0, 0.129], ["Zr", "6c", 0, 0, 0.3436], ["O", "18f", 0.0121, 0.4233, 0.9279]]}}, "values": {"formation_energy_eV_per_atom": -3.47, "energy_above_hull_meV_per_atom": 126, "cohesive_energy_eV_per_atom": 6.72, "band_gap_eV": 4.95, "gap_is_direct": false, "least_direct_gap_eV": 5.03, "density_g_per_cm3": 5.6, "volume_Å3_per_atom": 16.39, "magnetic_order": "none", "dimensions_of_bonding": 3, "is_polar": false, "nearest_neighbours_Å": {"Zr–O": 2.07, "Ba–O": 2.6}, "neighbours": {"Ba": "6 O (3 at 2.60 and 3 at 2.82 Å) [3 more O at 3.51 Å]", "Zr": "6 O (3 at 2.07 and 3 at 2.17 Å)", "O": "2 Zr at 2.07 and 2.17 Å (104° apart) and 2 Ba at 2.60 and 2.82 Å"}, "shortest_distances_of_other_pairs_Å": {"Zr–Zr": 3.35, "Ba–Ba": 3.56, "Ba–Zr": 3.64}, "lowest_mixture_of_other_formulas": [{"formula": "Ba4Zr3O10", "space_group": "I4/mmm", "share_of_atoms": 0.85, "formation_energy_eV_per_atom": -3.509, "structure_is_from": "Alexandria"}, {"formula": "ZrO2", "space_group": "P2_1/c", "share_of_atoms": 0.15, "formation_energy_eV_per_atom": -3.742, "structure_is_from": "the Materials Project"}], "energy_above_that_mixture_meV_per_atom": 74}, "measured": ["Measured on BaZrO3 (Pm-3m): band gap 4.97 eV (powder, 295 K, diffuse reflectance).", "Measured on BaZrO3 (perovskite, Pm-3m): band gap 5.0 eV (powder, optical spectroscopy).", "Measured on BaZrO3 (Pm-3m): density 6.26 g/cm³ (pycnometry).", "Measured on BaZrO3 (cubic, Pm-3m): density 6.26 g/cm³ (theoretical (X-ray) density).", "Measured on BaZrO3 (Pm-3m): formation enthalpy -1780 kJ/mol (298 K, Barin's thermochemical tables).", "Measured on BaZrO3 (Pm-3m): formation enthalpy -1779.4 kJ/mol.", "Measured on BaZrO3 (cubic perovskite, Pm-3m): smallest direct gap 5.3 eV (Γ-Γ).", "Measured on BaZrO3 (cubic perovskite, Pm-3m): smallest direct gap 4.89 eV (UV-visible transmittance).", "Measured on BaZrO3 (cubic perovskite, Pm-3m): smallest direct gap 4.86 eV (UV-visible transmittance).", "Measured on BaZrO3 (Pm-3m): volume 14.73 Å³/atom (diffraction)."], "notes_on_the_results": {"notes": ["Through its 6 O, Ba shares a face with 1 Zr, edges with 3 Ba, and corners with 9 Zr. Through its 6 O, Zr shares a face with 1 Ba, edges with 3 Zr, and corners with 9 Ba.", "The crystal lies 126 meV per atom above another structure of this formula, one from the Materials Project in space group I4/mcm. That structure has a formation energy of −3.596 eV per atom and 14.9 Å³ per atom, and is listed with 10 atoms in its primitive cell. On its own mesh of k-points, that structure's gap is 3.7 eV in r²SCAN. The Materials Project or the COD lists a sample in that space group.", "No moments survive from a start with parallel spins.", "The band gap is indirect, from a point near k = (0.29, 0.43, 0.43) to Γ. The least direct gap lies at Γ. Here k is in the reciprocal axes of the conventional cell."]}, "run_times": {"relaxation_and_ground_state": ["The learned potential PET-MAD, first guess at the structure, which DFT may not use (10 atoms): 15 s on 4 vCPUs (AMD EPYC).", "r²SCAN single point, 2 runs (10 atoms): 9 s (4×4×4 k-mesh, spin-polarised) and 10 s (245 k-points) on 4 vCPUs (AMD EPYC).", "r²SCAN relaxation (10 atoms, 4×4×4 k-mesh, 5 steps): 11 s on 4 vCPUs (AMD EPYC).", "r²SCAN single point with band energies, 2 runs (10 atoms, 4×4×4 k-mesh): 8 s (bands at 18 k-points) and 11 s (bands at 81 k-points) on 4 vCPUs (AMD EPYC).", "Together these used 4.3 vCPU-minutes."]}}